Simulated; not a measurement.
{"formula": "Pd2Pt8Sb", "space_group": "C2/m", "property": "Mössbauer parameters", "of": {"nucleus": "121Sb"}, "method": {"name": "r²SCAN", "program": "dft", "known_error": "In our tests its isomer shifts missed 16 measured ones by 0.5 mm/s on average, and its quadrupole couplings missed 83 measured ones of various elements, three of them Sb's, by 10% in the median."}, "notes": ["The parameters are for atoms at rest. Velocities are for the γ ray of 37.13 keV. The coupling is eQVzz, for the ground level's tabulated quadrupole moment Q of −543 mb (Stone, IAEA, INDC(NDS)-0833, 2021).", "The isomer shift is against InSb, from the density at the nucleus by a straight line that is fitted to the measured shifts of 16 sites. In our tests that line put InSb itself at +0.47 mm/s, and not at zero. How well it ranks similar crystals hasn't been tested.", "Spin–orbit coupling is left out, which can move the gradients at and beside Pt and Sb. In our tests it moved some heavy elements' by next to nothing, and Bi's in Bi₂Se₃ by over half.", "Where the asymmetry is near 1, the signs and Vzz's axis say little."], "structure": {"cell": {"a": 14.278, "b": 3.992, "c": 6.254, "beta": 105.25}, "sites": [["Pd", "4i", 0.2743, 0, 0.3666], ["Pt", "4i", 0.091, 0, 0.447], ["Pt", "4i", 0.1824, 0, 0.9106], ["Pt", "4i", 0.3632, 0, 0.819], ["Pt", "4i", 0.4526, 0, 0.2776], ["Sb", "2a", 0, 0, 0]], "relaxed_in": "r²SCAN", "starting_structure": "a calculated one from the Alexandria database"}, "values": {"sites": {"Sb": {"isomer_shift_mm_per_s": 2.41, "quadrupole_coupling_mm_per_s": -1.41, "Vzz_1e21_V_per_m2": 3.21, "asymmetry": 0.82, "Vzz_axis": "along b"}}}, "ground_state": {"method": "r²SCAN", "program": "dft", "energy_above_hull_meV_per_atom": 57, "magnetic_order": "none"}, "notes_on_the_results": {"notes": ["By Löwdin's projections, Sb's valence shell holds 1.57 s and 3.14 p electrons, of which the p orbital along the axis of Vzz holds 1.03 electrons, and the two across it 1.05 each on average. These counts move charge from anions to cations, so they compare only between sites with like neighbours, and to about 0.03 electron. In our tests an imbalance of under 0.2 electron followed the gradient poorly. In a few test crystals an s electron was worth about −19 mm/s of shift, and a p electron +1."]}, "run_times": {"this_property": ["r²SCAN single point with electric field gradients, 2 runs (11 atoms): 17 s (600 k-points) and 28 s (1,250 k-points) on 16 vCPUs (AMD EPYC).", "r²SCAN single point (11 atoms, 600 k-points): 25 s on 16 vCPUs (AMD EPYC).", "Together these used 19 vCPU-minutes."]}}